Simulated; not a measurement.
{"formula": "Y3BiRu4O14", "space_group": "R-3m", "property": "magnetic ordering temperature, exchange couplings and magnons", "method": {"name": "r²SCAN linear response, with a classical Monte Carlo", "program": "The DFT code and UppASD 6.0.2", "known_error": "On insulators it came within a fifth of the measured ordering temperature for 10 of 16 in our first test, but within a quarter for only 3 of 11 in a second, where it gave 0.5 to 5 times the measured one."}, "notes": ["These values belong to the calculated collinear order, which may well not be the real one, and another order would have others.", "The spins are turned slightly, with all the electrons free to relax, and the energy is mapped on E = −Σ J e·e over pairs of unit vectors, so a positive J favours parallel spins.", "The response is on a k-mesh of 60 points, with 452 empty bands and a smearing of 0.05 eV.", "The model leaves out anisotropy, which can hold a collinear order against a small gain.", "The Curie–Weiss temperature is much rougher than an ordering temperature, and can have the wrong sign where couplings compete.", "A coupling's neighbours are the number of such pairs that an atom of its first site has, on average.", "With the same couplings, quantum spins S would have mean-field and Curie–Weiss temperatures (S + 1)/S times as large as these classical ones.", "An element's sites are numbered as they come in the structure.", "The values leave out spin–orbit coupling.", "The remaining notes are on the crystal's structure and ground state.", "The magnetic orders were compared without spin–orbit coupling, which is strong on Ru, and can change which is lowest.", "r²SCAN can choose the wrong magnetic order, or give one to a crystal that really has none."], "caution": "Some of these results are doubtful; see the notes after them.", "structure": {"cell": {"a": 7.222, "c": 17.611}, "sites": [["Y", "9d", 0.5, 0, 0.5], ["Bi", "3a", 0, 0, 0], ["Ru", "3b", 0, 0, 0.5], ["Ru", "9e", 0.5, 0, 0], ["O", "6c", 0, 0, 0.129], ["O", "18h", 0.1377, 0.8623, 0.6956], ["O", "18h", 0.1402, 0.8598, 0.4453]], "relaxed_in": "r²SCAN", "starting_structure": "a calculated one from the Materials Project"}, "values": {"neel_temperature_K": null, "mean_field_temperature_K": null, "curie_weiss_temperature_K": -466, "model_keeps_the_order": false, "magnon_bandwidth_meV": null, "mean_spins_with_what_they_induce_μB": {"Ru1": 1.86, "Ru2": 1.77}, "chief_couplings": [{"pair": "Ru1–Ru2", "distance_Å": 3.6, "neighbours": 2, "spins": "opposed", "J_meV": -26.7}, {"pair": "Ru1–Ru2", "distance_Å": 3.6, "neighbours": 4, "spins": "half opposed", "J_meV": -17.0}, {"pair": "Ru1–Ru2", "distance_Å": 6.25, "neighbours": 12, "spins": "33% opposed", "J_meV": {"from": -0.9, "to": -0.4}}, {"pair": "Ru2–Ru2", "distance_Å": 3.61, "neighbours": 1.33, "spins": "opposed", "J_meV": -30.0}, {"pair": "Ru2–Ru2", "distance_Å": 3.61, "neighbours": 2.67, "spins": "half opposed", "J_meV": -14.4}, {"pair": "Ru2–Ru2", "distance_Å": 6.25, "neighbours": 4, "spins": "33% opposed", "J_meV": {"from": 1.0, "to": 2.1}}, {"pair": "Ru2–Ru2", "distance_Å": 7.2, "neighbours": 1.33, "spins": "opposed", "J_meV": 2.0}, {"pair": "Ru2–Ru2", "distance_Å": 7.2, "neighbours": 0.667, "spins": "parallel", "J_meV": 1.0}, {"pair": "Ru2–Ru2", "distance_Å": 7.2, "neighbours": 4, "spins": "67% opposed", "J_meV": -0.3}, {"pair": "Ru2–Ru2", "distance_Å": 7.22, "neighbours": 6, "spins": "67% opposed", "J_meV": {"from": -3.6, "to": 1.6}}]}, "ground_state": {"method": "r²SCAN", "program": "dft", "energy_above_hull_meV_per_atom": 4, "magnetic_order": "antiferromagnetic"}, "notes_on_the_results": {"notes": ["In this calculation it is an insulator. That is judged on a k-mesh, between whose points so narrow a gap may close.", "All of one atom's couplings add up to: Ru1 +58.3, Ru2 +72.4 meV. In such a sum each counts as positive where it favours this order. The model fades them out between 7 and 14 Å, and each sum is of the faded ones, though the chief couplings are given whole. Pairs that the crystal's symmetry relates have different couplings in this order, which no Heisenberg model on a rigid lattice would give. One cause may be that the order strains the cell, so that the pairs' lengths differ from those listed by up to 0.02 Å. The couplings are therefore averaged for all but the magnons, and then add up to: Ru1 +36.4, Ru2 +40.3 meV. In the model, parallel spins lie 80 meV per spin above this order, with the structure held.", "Cooled in UppASD, the model ends in a spiral or canted state, 6.2 meV per spin below this order. That gain is 23.9% of the cooled state's energy. In that state the Ru1–Ru2 pairs at 3.60 Å that are parallel in this order have a mean cosine of −0.24, and the Ru1–Ru2 pairs at 3.60 Å that are opposed in this order have a mean cosine of −0.39.", "In a classical Monte Carlo (UppASD) the cooled state orders at 51 K, against 205 K in mean field. Since that state isn't the collinear order that was calculated, neither of its temperatures is given as a value. Couplings from small turns may not hold so far from the calculated order, so they suggest only that turning some spins would lower it.", "The remaining notes are on the crystal's structure and ground state.", "One compound that might be among its lowest competing phases, Bi₁₅Ru₁₆O₅₅ (from the Materials Project, space group Cm, with 172 atoms in its primitive cell), went uncalculated, so the energy above the hull may be too low.", "In its magnetic order, a distortion shifts atoms by up to 0.06 Å, which is averaged out in the structure that is given.", "The ground state's band edges weren't searched for again with spin–orbit coupling, so its gap with that may be too wide.", "Without a U, the gap in r²SCAN of a compound with moments on an open d shell can be several times too narrow."]}, "run_times": {"this_property": ["r²SCAN single point (44 atoms, 36 k-points, spin-polarised, light settings): 24 s on 16 vCPUs (AMD EPYC).", "r²SCAN single point with exchange couplings (44 atoms, 60 k-points, spin-polarised): 33 min on 32 vCPUs (AMD EPYC).", "UppASD, classical Heisenberg Monte Carlo temperature scan with the model's ground state and spin waves (8 spins and 736 couplings per cell, supercells of some thousands of spins): 27 s on 16 vCPUs (Intel Xeon).", "Together these used 18 vCPU-hours."]}}